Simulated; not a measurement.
{"formula": "Na2CeBiSe4", "space_group": "P2/m", "property": "band gap", "method": {"name": "HSE06, without phonons or spin–orbit coupling", "program": "dft", "known_error": "We have no test on such magnets, and in our tests on 44 magnetic insulators of 3d metals HSE06 missed the measured gap by 0.7 eV on average."}, "notes": ["The least direct gap is taken within one spin.", "Spin–orbit coupling, which is left out, may narrow this gap.", "In our tests on 266 insulators with bismuth, it took 0.45 eV off the gap in the median, and up to 1.7.", "HSE06 with spin–orbit coupling isn't set up here for magnets.", "Coordinates of k are in the reciprocal axes of the conventional cell.", "The remaining notes are on the crystal's structure and ground state.", "r²SCAN leaves the 4f electron of trivalent Ce at the Fermi level, which can make an insulator a metal. A partly filled 4f shell has several states in r²SCAN, and a calculation can end in one that is up to 0.1 eV per atom above the lowest.", "The ground state's two gaps alone don't show whether spin–orbit coupling has inverted the bands.", "r²SCAN+rVV10 can choose the wrong magnetic order, or give one to a crystal that really has none."], "caution": "The crystal's structure or ground state is in some doubt; see the notes after the results.", "values": {"band_gap_eV": 2.17, "gap_type": "between opposite spins", "valence_top_at": "zone-boundary point k = (0, 0.5, 0)", "conduction_bottom_at": "zone-boundary point k = (0, 0, 0.5)", "least_direct_gap_eV": 2.47, "least_direct_gap_at": "zone-boundary point k = (0.5, 0, 0)", "band_gap_with_spin_orbit_eV": null}, "structure": {"cell": {"a": 7.344, "b": 4.243, "c": 7.329, "beta": 109.53}, "sites": [["Na", "1a", 0, 0, 0], ["Na", "1e", 0.5, 0.5, 0], ["Ce", "1f", 0, 0.5, 0.5], ["Bi", "1g", 0.5, 0, 0.5], ["Se", "2m", 0.2497, 0, 0.7412], ["Se", "2n", 0.2552, 0.5, 0.258]], "relaxed_in": "r²SCAN+rVV10", "starting_structure": "a calculated one from the Alexandria database"}, "ground_state": {"method": "r²SCAN+rVV10", "program": "dft", "energy_above_hull_meV_per_atom": 2, "band_gap_eV": 0.61, "band_gap_with_spin_orbit_eV": 0.23, "magnetic_order": "ferromagnetic", "kind_of_order_is_decided_in_this_method": false}, "notes_on_the_results": {"notes": ["The valence top is in the majority spin, and the conduction bottom in the other.", "HSE06 was started in more than one way, since it can stay in whichever state of an open shell it begins with.", "The run that is given began from a filling of the orbitals that a search in PBEsol+U had found, with a U on the d or f orbitals in its semilocal first stage alone.", "It ends 4.4 meV per atom below the state that HSE06 reaches from r²SCAN+rVV10's moments alone, on the same structure.", "The remaining notes are on the crystal's structure and ground state.", "The magnetic order is undecided, since the lowest states are too close to rank with confidence.", "The magnetic order is in doubt, since the runs that ranked the orders may have filled the orbitals differently."]}, "run_times": {"this_property": ["HSE06 single point with band energies, 2 runs (8 atoms, 45 k-points, bands at 7 k-points, spin-polarised): 8.1 to 9.1 min each on 16 vCPUs (Intel Xeon).", "PBEsol+U single point (8 atoms, 12 k-points, spin-polarised): 53 s on 4 vCPUs (Intel Xeon).", "PBEsol+U single point (8 atoms, 12 k-points, spin-polarised): 8 s on 16 vCPUs (Intel Xeon).", "PBEsol+U search for the lowest filling of the orbitals (8 atoms, 12 k-points, spin-polarised, light settings): 32 s on 4 vCPUs (Intel Xeon).", "Together these used 4.7 vCPU-hours."]}}